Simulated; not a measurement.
{"formula": "MnPd6Ag", "space_group": "P4/mmm", "property": "magnetic moments under pressure", "method": {"name": "r²SCAN, from cells of slightly less and more volume with the shape and atoms relaxed, at 0 K", "program": "dft", "known_error": "In our tests of r²SCAN on three strongly magnetic metals, the net moment's fall with pressure was within 12% of the measured one in two of them, but three times too small in YFe₂, and in 29 crystals whose d ln m/d ln V was 1 or more, another meta-GGA found no magnetic order in half, and typically differed by a factor of two in the rest."}, "notes": ["The remaining notes are on the crystal's structure and ground state.", "r²SCAN can give a metal moments that are too large, or that the real one lacks, and can choose the wrong order."], "structure": {"cell": {"a": 3.924, "c": 7.88}, "sites": [["Mn", "1a", 0, 0, 0], ["Pd", "1c", 0.5, 0.5, 0], ["Pd", "1d", 0.5, 0.5, 0.5], ["Pd", "4i", 0, 0.5, 0.2438], ["Ag", "1b", 0, 0, 0.5]], "relaxed_in": "r²SCAN", "starting_structure": "a calculated one from the Alexandria database"}, "values": {"log_moment_slope_with_log_volume": 0.37, "hydrostatic_bulk_modulus_GPa": 159}, "ground_state": {"method": "r²SCAN", "program": "dft", "energy_above_hull_meV_per_atom": 14, "magnetic_order": "antiferromagnetic"}, "notes_on_the_results": {"notes": ["With 2% less and more volume (steps of 0.02 in ln V), and the shape and atoms relaxed, in the same magnetic order, the pressure changes by +3.36 and −3.02 GPa, which is a bulk modulus of 159 GPa. Each 1% of volume changes a by 0.33% and c by 0.33%.", "The integral of the spin density's size, which is 0.70 μB per atom, changes by −0.74% when squeezed and by +0.73% when stretched, so d ln m/d ln V is 0.37."]}, "run_times": {"this_property": ["r²SCAN relaxation in a fixed cell, 7 runs (16 atoms, 392 k-points, spin-polarised): from 32 s (1 step) to 64 s (3 steps) on 16 vCPUs (AMD EPYC), summing to 5.4 min."]}}